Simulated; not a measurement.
{"title": "Later ligand exchange, on amorphous SiO₂ with 4.1 OH per nm²: first SiH₃Me binds at O–H and loses H as H₂; and in this step the grafted group loses H as H₂ to another O–H", "sort": "later ligand exchange", "process": "Steps of this sort occur in a precursor's half-cycle of atomic layer deposition. These molecules and this surface are one of many combinations that were calculated for comparison, and need not be a working process.", "equation": "O–H* + O–SiH₂Me* → (O)₂SiHMe* + H₂", "notation": "A star marks what is bound to the surface. The atoms before a grafted atom count the surface's hydrogens that its ligands have taken, and it may be bonded to more. Me is methyl.", "surface": "amorphous SiO₂ with 4.1 OH per nm², carrying the product of O–H* + SiH₃Me → O–SiH₂Me* + H₂. Its Si atom is bonded to one O of the face's own", "molecules": ["SiH₃Me, methylsilane", "H₂, hydrogen"], "series": [{"series": "on amorphous SiO₂ with 4.1 OH per nm²: first SiMeL₃ binds at O–H and loses L as HL; and in this step the grafted group loses L as HL to another O–H", "what_changes": "the ligand L", "here": "H"}, {"series": "on amorphous SiO₂ with 4.1 OH per nm²: first a precursor of Si binds at O–H and loses H as H₂; and in this step the grafted group loses H as H₂ to another O–H", "what_changes": "the rest of the precursor", "here": "SiH₃Me"}, {"series": "on amorphous SiO₂ with 4.1 OH per nm²: SiH₃Me loses one H after another, the first as it arrives from the gas", "what_changes": "the number of ligands already lost", "here": 1}], "method": {"slab": "The slab was cut from a glass that the learned potential PET-MAD-S 1.6 quenched from the melt, and that r²SCAN+rVV10 relaxed to zero stress. Its lower part is held, and the cut bonds there are capped with H or OH. That potential chose which silanols to condense, and annealed the top, and r²SCAN+rVV10 then chose among several forms. This is one patch of 1.5 nm² of one glass, whose sites differ from each other and from other patches'. It has strained small rings, and hollows about 5 Å deep. The first exchange was kept to silanols with another Si's within 3.2 Å, so that a second is in reach. For this record DFT relaxed all but the 34 held atoms of the slab's 107 (Si₃₀CH₁₆O₆₀), in a periodic cell of 12.05 by 12.04 Å at 91° (1.45 nm²) that is 25 Å high.", "dft": "Plane-wave PAW DFT in our DFT code, with a cutoff of 540 eV (around which the plane waves fade out), the Γ point alone, Gaussian smearing of 0.01 eV and a dipole correction. Each gas is one molecule in a box, at the same cutoff. Structures were converged on r²SCAN+rVV10's own forces, to 0.03 eV/Å unless a doubt says otherwise, by our optimiser, in which a learned potential only chooses the next point. Each energy is then a single point with a search for lower electronic states, magnetic ones included. The values in HSE06-D3(BJ), rev-vdW-DF2, RPBE and ωB97M-V are such single points on r²SCAN+rVV10's structures, and not those methods' own minima or saddles. RPBE has no dispersion term, so can put a state that dispersion binds, as it does a large adsorbed molecule, far too high.", "search": "Paths were searched with the potential PET-MAD (PET-MAD-S 1.6, learned from r²SCAN without spin), with D3(BJ) added. From 10 choices of reacting atoms it relaxed 208 poses with the bonds half made, tried to climb from 32 of them to saddles, and drove the bonds from 20 other starts, and found 51 paths, repeats included. The choices were of these sorts: at an OH bonded to one Si, with that group's own hydrogen; at an OH bonded to one Si, whose proton is passed on by an OH bonded to one Si. A second learned potential made 177 further searches for saddles. The path that is given began as the second potential's proposal. 7 of the lowest paths were then tried in DFT. The record gives one that runs downhill from the gas if there is one, and otherwise the lowest, preferring those without side reactions. Each saddle has a negative curvature in DFT, and was followed down on both sides. A lower path, or another reaction altogether, may exist.", "clusters": "A value “on a cluster” is the slab's in ωB97M-V, plus the named method's less ωB97M-V's on CH14O3Si3, which is cut from each structure around the reacting atoms, with H on its 7 cut bonds. A gas is its own cluster. Those runs are our DFT code's, all-electron and scalar-relativistic, with the functionals in x2c-TZVPPall with added diffuse functions, and with no counterpoise correction. CCSD(T) is on restricted Hartree–Fock orbitals, with a frozen core and frozen natural orbitals, in x2c-TZVPPall, and MP2 adds the step to x2c-QZVPPall with diffuse functions, without extrapolating. Whatever the cluster leaves out, such as most of a molecule's binding by dispersion, stays the hybrid's. As a test of the cut, the change from r²SCAN+rVV10 to ωB97M-V in the barrier differs by 0.00 eV between cluster and slab, or 0% of that value.", "zero_point_terms": "They are harmonic, from the vibrations of 14 atoms at and around the reacting bonds, with all the others held. Each is for r²SCAN+rVV10's own states, and needn't suit a method whose value is between others.", "warnings": "The optimiser's points go through the program's interface for dynamics, which can warn of a trajectory's energy whenever the search jumps to an unrelated structure. A real change of electronic state at a given structure shows against its single point, and is then listed as a doubt."}, "known_errors": ["This sort of step missed our check against measurements. Against 4 measured apparent activation energies, of silanes with silica's OH and of water with Al–CH₃, with zero-point terms added, r²SCAN+rVV10 was off by 0.27 eV on average (31% of their mean size), and too low in 2. On the same structures the error was 0.26 eV (30%) in HSE06-D3(BJ), 0.28 eV (33%) in rev-vdW-DF2, 0.48 eV (56%) in RPBE. Of 5 differences over 0.3 eV between those cases, r²SCAN+rVV10 had the right sign in 3, and was off by 0.45 eV (55%) on average. One reference was measured in supercritical CO₂, and one is our slope through two measured rates. No barrier of a metal precursor, or on a nitride, was checked. As a rough test of energies, one molecule's ligand exchanges in r²SCAN+rVV10 released this share of a whole cycle's measured heat, which includes the film's condensation: 72% for Al₂O₃.", "In 97 random steps of this kind, searched with one potential, a second search with twice the tries found a path more than 0.1 eV lower, or one with no barrier, in 16, where barriers averaged 0.9 eV. Three slower ones hadn't ended, and neither search can find a mechanism that wasn't among its routes.", "On our structures, mostly of non-metals, VASP's single points repeated 133 of r²SCAN+rVV10's barriers to 0.008 eV on average (1% of their mean size), and 159 reaction energies to 0.012 eV (1%). A finer k-mesh moved such values by under 0.01 eV on average (under 1%), and by 0.17 eV at most.", "Energies are electronic ones, extrapolated to no smearing, with no zero-point, thermal or entropy terms and no spin–orbit coupling. They hold for this slab and coverage, and the slab's size wasn't varied for this case."], "reacting_bonds": {"site_and_mechanism": "at an OH bonded to one Si, whose proton is passed on by an OH bonded to one Si", "bonds_to_form": ["H99–H102", "Si101–O96", "H97–O98"], "bonds_to_break": ["O98–H99", "Si101–H102", "O96–H97"]}, "outcome": "One saddle was found on the path.", "values": [{"quantity": "barrier", "definition": "The energy of the saddle less that of the surface before the step. The path itself starts 0.09 eV above the latter, and no barrier between those two was calculated.", "eV": {"r²SCAN+rVV10": 1.3, "CCSD(T) on a cluster": 1.63, "HSE06-D3(BJ)": 1.43, "rev-vdW-DF2": 1.3, "RPBE": 1.45, "ωB97M-V": 1.58}, "agreement": "The slab's 4 methods with dispersion span 0.28 eV, or 22% of r²SCAN+rVV10's value.", "zero_point_term_to_add_eV": {"r²SCAN+rVV10": -0.15}}, {"quantity": "reverse barrier", "definition": "The energy of the saddle less that of the path's end.", "eV": {"r²SCAN+rVV10": 2.09, "CCSD(T) on a cluster": 2.44, "HSE06-D3(BJ)": 2.08, "rev-vdW-DF2": 2.01, "RPBE": 2.08, "ωB97M-V": 2.36}, "agreement": "The slab's 4 methods with dispersion span 0.35 eV, or 17% of r²SCAN+rVV10's value.", "zero_point_term_to_add_eV": {"r²SCAN+rVV10": 0.0}}, {"quantity": "reaction energy", "definition": "The energy of the products apart less that of the surface before the step. It's negative where the step releases energy. The surface after was relaxed from this path's end, and may not be in its lowest form.", "eV": {"r²SCAN+rVV10": -0.73, "CCSD(T) on a cluster": -0.74, "HSE06-D3(BJ)": -0.58, "rev-vdW-DF2": -0.66, "RPBE": -0.66, "ωB97M-V": -0.71}, "agreement": "The slab's 4 methods with dispersion agree on the sign, and span 0.15 eV, or 21% of r²SCAN+rVV10's value. RPBE, without dispersion, has the same sign as r²SCAN+rVV10.", "zero_point_term_to_add_eV": {"r²SCAN+rVV10": -0.21}}, {"quantity": "reaction energy before anything leaves", "definition": "The energy of the path's end less that of the surface before the step.", "eV": {"r²SCAN+rVV10": -0.78, "CCSD(T) on a cluster": -0.8, "HSE06-D3(BJ)": -0.65, "rev-vdW-DF2": -0.71, "RPBE": -0.63, "ωB97M-V": -0.78}, "agreement": "The slab's 4 methods with dispersion agree on the sign, and span 0.13 eV, or 17% of r²SCAN+rVV10's value. RPBE, without dispersion, has the same sign as r²SCAN+rVV10.", "zero_point_term_to_add_eV": {"r²SCAN+rVV10": -0.15}}, {"quantity": "desorption energy of what leaves", "definition": "The energy of the products apart less that of the path's end. It includes the surface's relaxation afterwards, and no barrier to it was searched for.", "eV": {"r²SCAN+rVV10": 0.06, "CCSD(T) on a cluster": 0.06, "HSE06-D3(BJ)": 0.07, "rev-vdW-DF2": 0.05, "RPBE": -0.02, "ωB97M-V": 0.06}, "agreement": "The slab's 4 methods with dispersion agree on the sign, and span 0.02 eV.", "zero_point_term_to_add_eV": {"r²SCAN+rVV10": -0.06}}], "rate_constants": {"about": "log₁₀ of rates in s⁻¹ over one saddle at one site, by harmonic transition-state theory. Each takes its method's energies, and r²SCAN+rVV10's quantum vibrations of the atoms that the zero-point terms cover, with those under 50 cm⁻¹ raised to that. The spread is that of the methods with dispersion. It isn't the whole error, since tunnelling, other paths, anharmonic motion and the other atoms' entropy are left out. None is given where a barrier is too low for the theory, or from a molecule that the method binds by under 3kT. They haven't been checked against measurements, and aren't rates of growth or etching.", "tables": [{"of": "From the surface before the step over the saddle.", "rates": [{"celsius": 100, "log10_per_second": {"r²SCAN+rVV10": -3.6, "CCSD(T) on a cluster": -8.0, "HSE06-D3(BJ)": -5.4, "rev-vdW-DF2": -3.6, "RPBE": -5.5, "ωB97M-V": -7.4}, "spread_in_decades": 4.4}, {"celsius": 200, "log10_per_second": {"r²SCAN+rVV10": -0.4, "CCSD(T) on a cluster": -3.9, "HSE06-D3(BJ)": -1.8, "rev-vdW-DF2": -0.3, "RPBE": -1.9, "ωB97M-V": -3.4}, "spread_in_decades": 3.6}, {"celsius": 300, "log10_per_second": {"r²SCAN+rVV10": 1.7, "CCSD(T) on a cluster": -1.2, "HSE06-D3(BJ)": 0.5, "rev-vdW-DF2": 1.7, "RPBE": 0.4, "ωB97M-V": -0.8}, "spread_in_decades": 2.9}, {"celsius": 400, "log10_per_second": {"r²SCAN+rVV10": 3.2, "CCSD(T) on a cluster": 0.7, "HSE06-D3(BJ)": 2.2, "rev-vdW-DF2": 3.2, "RPBE": 2.1, "ωB97M-V": 1.1}, "spread_in_decades": 2.5}]}]}, "notes": ["A separate search over sites and conformers found no product of this equation alone that lies more than 0.05 eV below this path's."], "states": {"about": "All of these are r²SCAN+rVV10's, unless a key names another method. An atom's number is its place in the cell, and a bonded neighbour is any atom within about 1.3 times the sum of the covalent radii, which at a saddle can be a mere contact. Energies count from the surface before the step, with any arriving gas far away. An imaginary wavenumber is from DFT's curvature along a direction that the optimiser's model gave, so its size is a lower limit. Stiff vibrations are the harmonic ones above 1300 cm⁻¹, of the atoms around the reacting bonds alone. A slab's gap and edges are those of the whole thin slab at its k-points, surface states and underside included, so they aren't the material's own. Where a molecule has no bound empty level, its LUMO is a state of its box. The dipole is the whole cell's, and is positive where its positive end is on top.", "in_order": [{"state": "the surface before the step", "is": "a minimum", "energy_eV": 0.0, "lengths_Å": {"H99–H102": 5.61, "Si101–O96": 4.02, "H97–O98": 2.93, "O98–H99": 0.98, "Si101–H102": 1.48, "O96–H97": 0.97}, "bonded_neighbours_Å": {"O96": "H97 0.97, Si72 1.63", "H97": "O96 0.97", "O98": "H99 0.98, Si74 1.59", "H99": "O98 0.98", "Si101": "H102 1.48, H103 1.49, O100 1.66, C104 1.85", "H102": "Si101 1.48"}, "bader_charges_e": {"O96": -1.45, "H97": 0.63, "O98": -1.49, "H99": 0.66, "Si101": 2.98, "H102": -0.7}, "gap_eV": {"r²SCAN+rVV10": 6.31, "HSE06-D3(BJ)": 7.42}, "band_edges_from_the_vacuum_eV": {"r²SCAN+rVV10": {"highest_filled": -8.22, "lowest_empty": -1.91}, "HSE06-D3(BJ)": {"highest_filled": -9.1, "lowest_empty": -1.68}}, "dipole_e_Å": -0.49}, {"state": "the path's start", "is": "a minimum", "energy_eV": 0.09, "lengths_Å": {"H99–H102": 3.44, "Si101–O96": 3.12, "H97–O98": 1.72, "O98–H99": 0.96, "Si101–H102": 1.49, "O96–H97": 0.97}}, {"state": "the saddle", "is": "a saddle", "energy_eV": 1.3, "lengths_Å": {"H99–H102": 1.08, "Si101–O96": 1.84, "H97–O98": 1.29, "O98–H99": 1.13, "Si101–H102": 1.68, "O96–H97": 1.14}, "angles_deg": {"O98–H99–H102": 157, "Si101–H102–H99": 119, "H102–Si101–O96": 83, "H97–O96–Si101": 107, "H99–O98–H97": 82, "O96–H97–O98": 158}, "imaginary_wavenumber_per_cm": 963, "bonded_neighbours_Å": {"O96": "H97 1.14, Si72 1.67, Si101 1.84", "H97": "O96 1.14", "O98": "H99 1.13, Si74 1.62", "H99": "O98 1.13", "Si101": "H103 1.49, H102 1.68, O100 1.70, O96 1.84, C104 1.86", "H102": "Si101 1.68"}, "bader_charges_e": {"O96": -1.58, "H97": 0.66, "O98": -1.44, "H99": 0.52, "Si101": 3.05, "H102": -0.6}, "gap_eV": {"r²SCAN+rVV10": 5.21, "HSE06-D3(BJ)": 6.02}, "dipole_e_Å": -0.47}, {"state": "the path's end", "is": "a minimum", "energy_eV": -0.78, "lengths_Å": {"H99–H102": 0.74, "Si101–O96": 1.66, "H97–O98": 0.97, "O98–H99": 2.82, "Si101–H102": 4.02, "O96–H97": 1.87}, "stiff_vibrations_per_cm": [1445, 1447, 2280, 3030, 3113, 3119, 3685, 4393], "bonded_neighbours_Å": {"O96": "Si72 1.63, Si101 1.66", "H97": "O98 0.97", "O98": "H97 0.97, Si74 1.61", "H99": "H102 0.74", "Si101": "H103 1.48, O100 1.64, O96 1.66, C104 1.84", "H102": "H99 0.74"}, "bader_charges_e": {"O96": -1.68, "H97": 0.64, "O98": -1.47, "H99": 0.01, "Si101": 3.13, "H102": -0.01}, "gap_eV": {"r²SCAN+rVV10": 6.29, "HSE06-D3(BJ)": 7.21}, "dipole_e_Å": -0.33}, {"state": "the surface after the step", "is": "a minimum", "lengths_Å": {"Si101–O96": 1.66, "H97–O98": 0.97, "O96–H97": 1.88}, "stiff_vibrations_per_cm": [1445, 1448, 2275, 3031, 3112, 3118, 3696], "bonded_neighbours_Å": {"O96": "Si72 1.63, Si101 1.66", "H97": "O98 0.97", "O98": "H97 0.97, Si74 1.61", "Si101": "H103 1.48, O100 1.64, O96 1.66, C104 1.84"}, "bader_charges_e": {"O96": -1.68, "H97": 0.64, "O98": -1.47, "Si101": 3.13}, "gap_eV": {"r²SCAN+rVV10": 6.3, "HSE06-D3(BJ)": 7.22}, "band_edges_from_the_vacuum_eV": {"r²SCAN+rVV10": {"highest_filled": -7.97, "lowest_empty": -1.67}, "HSE06-D3(BJ)": {"highest_filled": -8.68, "lowest_empty": -1.47}}, "dipole_e_Å": -0.34}, {"state": "the leaving gas", "is": "a molecule of H₂", "lengths_Å": {"H99–H102": 0.74}, "stiff_vibrations_per_cm": [4433], "bonded_neighbours_Å": {"H99": "H102 0.74", "H102": "H99 0.74"}, "bader_charges_e": {"H99": 0.0, "H102": 0.0}, "homo_lumo_gap_eV": {"r²SCAN+rVV10": 10.91, "HSE06-D3(BJ)": 11.49}}]}, "structures": {"about": "Positions in Å of the reacting groups and the atoms that hold them, with the vacuum along +z. The slab is periodic in its plane, so two bonded atoms may be printed a cell apart. The minima and saddles are r²SCAN+rVV10's.", "the path's start": "Si72 8.25 6.36 14.73; Si74 7.38 1.82 14.83; O96 8.45 5.02 15.58; H97 7.77 4.37 15.81; O98 7.17 2.79 16.12; H99 6.97 2.38 16.96; O100 11.42 5.26 15.75; Si101 11.10 4.44 17.13; H102 10.30 3.22 16.79; H103 12.40 3.95 17.65; C104 10.24 5.48 18.39", "the saddle": "Si72 8.31 6.41 14.70; Si74 7.39 1.91 14.81; O96 8.59 5.01 15.56; H97 7.82 4.17 15.61; O98 7.29 3.05 15.97; H99 7.99 3.18 16.84; O100 11.10 5.36 15.78; Si101 9.93 4.58 16.74; H102 8.72 3.68 17.47; H103 10.61 3.26 16.60; C104 9.99 5.61 18.29", "the path's end": "Si72 8.28 6.47 14.70; Si74 7.39 1.84 14.86; O96 8.52 5.11 15.57; H97 7.33 3.73 15.99; O98 7.28 2.78 16.16; H99 8.98 1.42 17.96; O100 11.12 5.45 15.88; Si101 9.84 4.57 16.40; H102 9.48 1.11 18.41; H103 10.09 3.17 16.00; C104 9.58 4.75 18.21"}, "run_times": ["search for the lowest product with the learned potential PET-MAD and D3(BJ), 2 runs (107 to 109 atoms): 594 to 799 s each on 16 vCPUs (AMD EPYC).", "first guesses at the step's saddles with the learned potential PET-MAD and D3(BJ), 2 runs (107 to 109 atoms): 422 to 817 s each on 16 vCPUs (AMD EPYC).", "relaxations with a learned potential, and not DFT, 2 runs (105 to 107 atoms): 22 to 51 s each on one shared H100.", "checks of the proposed structures with the learned potential PET-MAD and D3(BJ), 3 runs (107 to 109 atoms): 54 to 206 s each on 8 vCPUs (AMD EPYC).", "r²SCAN+rVV10 relaxation in our DFT code, with the learned potential PET-MAD choosing the steps, 11 runs (101 to 107 atoms): 56 to 248 s each on 16 vCPUs (AMD EPYC, Intel Xeon).", "r²SCAN+rVV10 single point in our DFT code, with a search for lower electronic states, 14 runs (101 to 107 atoms): 40 to 256 s each on 16 vCPUs (AMD EPYC, AMD EPYC 9755, Intel Xeon).", "r²SCAN+rVV10 relaxation of a molecule in our DFT code, with the learned potential PET-MAD choosing the steps, 2 runs (2 to 8 atoms): 22 to 52 s each on 8 vCPUs (AMD EPYC, Intel Xeon).", "r²SCAN+rVV10 single point of a molecule in our DFT code, with a search for lower electronic states, 2 runs (2 to 8 atoms): 30 to 31 s each on 8 vCPUs (AMD EPYC, AMD EPYC 9755).", "search for the step's paths with the learned potential PET-MAD and D3(BJ) (107 atoms): 4,236 s on 16 vCPUs (AMD EPYC).", "searches for saddles and their ends with a learned potential, and not DFT, 3 runs (107 atoms): 27 to 193 s each on one shared H100.", "turning groups about their bonds, with no energies: 3 s on 4 vCPUs (AMD EPYC).", "r²SCAN+rVV10 search for saddles and their ends in our DFT code, with the learned potential PET-MAD choosing the steps (107 atoms): 2,171 s on 16 vCPUs (Intel Xeon).", "rev-vdW-DF2 single point of a molecule in our DFT code, with a search for lower electronic states (2 atoms): 22 s on 8 vCPUs (Intel Xeon).", "RPBE single point of a molecule in our DFT code, with a search for lower electronic states (2 atoms): 14 s on 8 vCPUs (Intel Xeon).", "HSE06-D3(BJ) single point of a molecule in our DFT code, with a search for lower electronic states (2 atoms): 21 s on 8 vCPUs (Intel Xeon).", "ωB97M-V single point of a molecule in our DFT code, with a search for lower electronic states (2 atoms): 64 s on 8 vCPUs (Intel Xeon).", "rev-vdW-DF2 single point in our DFT code, with a search for lower electronic states (107 atoms): 73 s on 16 vCPUs (Intel Xeon).", "RPBE single point in our DFT code, with a search for lower electronic states (107 atoms): 36 s on 16 vCPUs (Intel Xeon).", "HSE06-D3(BJ) single point in our DFT code, with a search for lower electronic states (107 atoms): 15 s on one H100.", "ωB97M-V single point in our DFT code, with a search for lower electronic states (107 atoms): 24 s on one H100.", "rev-vdW-DF2 single points on 3 structures in our DFT code, with a search for lower electronic states (107 atoms): 365 s on 16 vCPUs (Intel Xeon).", "RPBE single points on 3 structures in our DFT code, with a search for lower electronic states (107 atoms): 108 s on 16 vCPUs (Intel Xeon).", "HSE06-D3(BJ) single points on 3 structures in our DFT code, with a search for lower electronic states (107 atoms): 39 s on one H100.", "ωB97M-V single points on 3 structures in our DFT code, with a search for lower electronic states (107 atoms): 83 s on one H100.", "r²SCAN+rVV10 force constants by finite differences in our DFT code, 4 runs (105 to 107 atoms): 508 to 1,241 s each on 16 vCPUs (AMD EPYC, Intel Xeon).", "r²SCAN+rVV10 force constants by finite differences in our DFT code (2 atoms): 53 s on 8 vCPUs (Intel Xeon).", "single points of a molecule or a capped cluster in HSE06-D3(BJ), ωB97M-V, r²SCAN+rVV10, in a triple-zeta basis, in our DFT code, 5 runs (2 to 21 atoms): 4 to 44 s each on 8 vCPUs (Intel Xeon).", "CCSD(T) of a molecule or a capped cluster in a triple-zeta basis, with MP2 in a quadruple-zeta one, in our DFT code, 4 runs (19 to 21 atoms): 90 to 133 s each on 16 vCPUs (AMD EPYC, Intel Xeon).", "CCSD(T) of a molecule or a capped cluster in a triple-zeta basis, with MP2 in a quadruple-zeta one, in our DFT code (2 atoms): 3 s on 8 vCPUs (Intel Xeon)."]}